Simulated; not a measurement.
{"formula": "ZrRhIrAl", "space_group": "F-43m", "property": "optical response and colour of a metal", "method": {"name": "r²SCAN", "program": "dft", "known_error": "In our tests on 21 metals, its reflectance near 633 nm missed the measured one by 4 percentage points in the median, but by 19 to 28 in copper, TiN and AuAl₂, and in an earlier test by 38 in VN."}, "notes": ["The spectrum is that of independent particles, without local fields or spin–orbit coupling. The free electrons' damping isn't calculated, but taken as 0.1 eV. The transitions between bands are smeared by 0.1 eV, and their lifetimes, which would smooth peaks and dips, are left out.", "A reflectance is a flat surface's at normal incidence, and the colour is that of its mirror reflection in daylight. They and ε are means over polarisations. The film is free-standing and has that mean ε, and the sunlight is AM1.5G. The sphere is far smaller than the wavelength, and a value for a range is a mean over photon energy. The dip is the lowest clear local minimum from 390 to 750 nm, and its place is only rough.", "These are the figures of the magnetic order that is given, and can change much with that order. The plasma energy and colour can be far off if the moments are false.", "The lowest plasmon is taken as the first energy at which ε₁ rises through zero with an ε₂ under 2, or under 5 if that zero is sharp. The strongest peak of energy loss can lie far higher. Over 8 eV ε₁ often grazes zero, so the plasmon can be many eV wide, and another zero could have counted. Its energy hasn't been tested against measurement."], "caution": "The crystal's structure or ground state is in some doubt; see the notes after the results.", "structure": {"cell": {"a": 6.317}, "sites": [["Zr", "4a", 0, 0, 0], ["Rh", "4c", 0.25, 0.25, 0.25], ["Ir", "4d", 0.75, 0.75, 0.75], ["Al", "4b", 0.5, 0.5, 0.5]], "relaxed_in": "r²SCAN", "starting_structure": "a calculated one from the Alexandria database"}, "values": {"unscreened_plasma_energy_of_free_electrons_eV": 4.19, "lowest_plasmon_eV": 15.76, "interband_onset_eV": null, "reflectance_percent": {"450 nm": 37, "550 nm": 41, "633 nm": 51, "650 nm": 51}, "permittivity_at_633_nm": {"ε1": 3.7, "ε2": 20}, "dip_in_reflectance": {"wavelength_nm": 500, "reflectance_percent": 32}, "interband_ε2": {"0.5 eV": 35, "0.75 eV": 32, "1 eV": 22, "1.25 eV": 12, "1.5 eV": 14, "2 eV": 19, "3 eV": 12, "5 eV": 15}, "colour_CIELAB": {"L*": 71, "a*": 10, "b*": 7, "C*": 12}, "sunlight_absorbed_by_an_opaque_piece_percent": 51, "daylight_through_a_10_nm_film_percent": 35, "absorption_of_a_small_sphere_in_water_um2_per_um3": {"400 to 700 nm": 11, "700 to 1350 nm": 6.6}, "mean_interband_ε2_from_800_to_2500_nm": 22}, "ground_state": {"method": "r²SCAN", "program": "dft", "energy_above_hull_meV_per_atom": 66, "magnetic_order": "ferromagnetic", "kind_of_order_is_decided_in_this_method": false}, "notes_on_the_results": {"notes": ["The mean ε₁ first rises through zero at 1.22 eV, but with an ε₂ of 13 that is too damped to count as a plasmon. The lowest zero that is sharp, or has little loss, is the plasmon at 15.76 eV.", "Up to 8 eV, the mean ε₂ of the transitions between bands has local peaks of 21 at 1.8 eV and 19 at 4.0 eV. It is already over 1 at 0.3 eV, the lowest energy that is looked at, so no onset is given. A clear window, in which it stays under 1 just above the plasmon, is looked for only where the plasmon lies under 5 eV.", "Between 0.5 and 5 eV, a small sphere of it in water absorbs with its most prominent peak at 2.30 eV, where its cross-section for each volume is 17 μm² per μm³ and ε is 3.0 + 11i. By 5 eV that cross-section has risen further, to 36. The sphere's plasmon needs ε₁ near −3.5 and a small ε₂.", "The remaining notes are on the crystal's structure and ground state.", "The magnetic order is undecided, since the lowest states are too close to rank with confidence. DFT often gives a metal weak moments that the real one lacks, so this one's may not be real."]}, "run_times": {"this_property": ["r²SCAN single point with independent-particle optics (4 atoms, 3,456 k-points, 61 bands, k·p interpolation between the k-points, spin-polarised): 2.5 min on 4 vCPUs (Intel Xeon)."]}}